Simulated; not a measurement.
{"series": "The intrinsic stacking fault on (1 1 1) in zinc-blende Ga(1−x)In(x)As", "what_changes": "the composition", "about": "These values are gathered from the members' own records, and the series may have further members that aren't given here. A pair of members is compared in the methods that have both. The methods disagree on it if two put it in opposite orders, each by more than any stated margin, and it's otherwise too close to tell if one is within that margin. Signs are counted likewise. A percentage is null where the mean size is within the margin. Agreement between methods doesn't show that they're right.", "quantities": [{"quantity": "the fault's energy, in mJ/m²", "methods_and_checks": ["r²SCAN relaxed a member in the DFT code, with plane waves and PAW, and any other functional is a single point on that structure, scaled to its own volume but for HSE06 and TASK. The changes from the pure host missed their check against six measured alloys, of Cu, Ag, Ni and Ge. All fell, as measured, but five fell too far, and the median error was 91% (19 mJ/m²). In Cu that can take the energy below zero, where the measured ones stay positive. The one semiconductor was GeSi, whose measured change is within its own error. Real alloys needn't be random."], "members": [{"member": "x = 0", "r2SCAN": 51.5, "HSE06": 43.8, "PBEsol": 46.8}, {"member": "x = 0.167", "note": "Its 3 quasirandom cells span 0.4 mJ/m².", "r2SCAN": 46.0, "HSE06": 39.6, "PBEsol": 42.8}, {"member": "x = 0.333", "note": "Its 3 quasirandom cells span 2.2 mJ/m².", "r2SCAN": 40.2, "HSE06": 34.9, "PBEsol": 38.5}, {"member": "x = 0.5", "note": "Its 3 quasirandom cells span 2.0 mJ/m².", "r2SCAN": 36.2, "HSE06": 31.6, "PBEsol": 35.8}, {"member": "x = 0.75", "note": "Its 3 quasirandom cells span 1.2 mJ/m².", "r2SCAN": 31.7, "HSE06": 28.0, "PBEsol": 32.8}, {"member": "x = 1", "r2SCAN": 28.4, "HSE06": 25.6, "PBEsol": 30.9}], "agreement": {"margin": 3.0, "all methods": {"on_each_member's_sign": {"agree": 6, "disagree": 0}, "on_each_pair's_order": {"agree": 12, "disagree": 0, "too_close_to_tell": 3}}, "HSE06 against r2SCAN": {"on_each_member's_sign": {"agree": 6, "disagree": 0}, "on_each_pair's_order": {"agree": 14, "disagree": 0, "too_close_to_tell": 1}, "mean_difference": -5.08, "mean_absolute_difference_as_percent_of_the_mean_size": 13.0, "mean_absolute_difference_in_changes_between_members_as_percent_of_their_mean_size": 20.5}, "PBEsol against r2SCAN": {"on_each_member's_sign": {"agree": 6, "disagree": 0}, "on_each_pair's_order": {"agree": 12, "disagree": 0, "too_close_to_tell": 3}, "mean_difference": -1.07, "mean_absolute_difference_as_percent_of_the_mean_size": 5.8, "mean_absolute_difference_in_changes_between_members_as_percent_of_their_mean_size": 30.9}}}]}